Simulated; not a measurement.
{"formula": "ZnIn2Te4", "space_group": "I-4", "property": "large polarons", "method": {"name": "r²SCAN+rVV10, by Fröhlich's model and Feynman's solution of it, from the band masses, the Born charges and the vibrations at Γ, with the response to a field in r²SCAN", "program": "dft", "known_error": "In our tests on six simple semiconductors and halides, the electrons' coupling lay within 20% of the value that follows from measurements in five (listed by Devreese, arXiv:cond-mat/0004497) and was half of it in CuCl (whose measured phonon we took from memory), and holes, edges of d or f bands and compounds of Pb, Bi or Po weren't tested."}, "notes": ["Spin–orbit coupling is left out. Where the edge is made of the p, d or f levels of In or Te, it can change a mass severalfold, and the other values change with the mass.", "Masses are in electron masses, at the polar phonons' energy from each band edge, and α is the Fröhlich coupling. The model leaves out short-range forces, which can trap a carrier whatever its α.", "Here k is in the reciprocal vectors of the cell that is given.", "The remaining notes are on the crystal's structure and ground state.", "The gap in r²SCAN+rVV10 is typically 20 to 30% too narrow, by our tests.", "With spin–orbit coupling a gap in r²SCAN+rVV10 is usually too narrow, so it needn't be nearer the real one than the gap without."], "caution": "Some of these results are doubtful; see the notes after them.", "values": {"electron_frohlich_coupling": 0.277, "electron_polaron_binding_meV": 5.7, "electron_polaron_mass_m_e": 0.14, "hole_frohlich_coupling": 0.492, "hole_polaron_binding_meV": 10, "hole_polaron_mass_m_e": 0.43, "mean_longitudinal_polar_phonon_meV": 21}, "structure": {"cell": {"a": 6.157, "c": 12.335}, "sites": [["Zn", "2a", 0, 0, 0], ["In", "2b", 0, 0, 0.5], ["In", "2c", 0, 0.5, 0.25], ["Te", "8g", 0.2134, 0.2648, 0.8676]], "relaxed_in": "r²SCAN+rVV10", "starting_structure": "a calculated one from the Materials Project"}, "ground_state": {"method": "r²SCAN+rVV10", "program": "dft", "energy_above_hull_meV_per_atom": 0, "magnetic_order": "none"}, "notes_on_the_results": {"notes": ["ε∞ is 8.73 and ε₀ is 11.6, and 1/ε∞ − 1/ε₀, as a mean over directions, is 0.0287. The longitudinal polar modes that screen most lie between 10 and 24 meV.", "Electrons, at Γ: the conductivity mass is 0.13, and α uses ⟨√m⟩² = 0.14. Summed over the polar modes, α is 0.28, and with a mean phonon of 21 meV the length √(ħ/2mω) is 37.0 Å. The polaron is bound by 5.7 meV, and its mass is 0.14. Another valley at the zone-boundary point k = (0.5, 0.5, 0), 0.12 eV further from the gap, is left out.", "Holes, at Γ: the conductivity mass is 0.39, and α uses ⟨√m⟩² = 0.43, over 2 bands. Summed over the polar modes, α is 0.49, and with a mean phonon of 21 meV the length √(ħ/2mω) is 20.7 Å. The polaron is bound by 10.2 meV, and its mass is 0.43. With the band's anisotropy, the coupling is taken to add to the polaron's mass as α = 0.55 would in a round band. By direction and band, the masses run from about 0.093 to 2.2 or more, so one mass stands for them only roughly.", "With so narrow a calculated gap, ε∞ and a light band's mass can be far off, and the polarons' values with them."]}, "run_times": {"this_property": ["r²SCAN+rVV10 finite-difference Γ-point phonons with their ground state (7 atoms, 5×5×5 k-mesh): 66 s on 16 vCPUs (AMD EPYC).", "r²SCAN DFPT permittivity and Born charges with their ground state (7 atoms, 5×5×5 k-mesh, 9×9×9 k-mesh for the density and further k-points of its own for the field's response): 2.9 min on 4 vCPUs (Intel Xeon 6975P-C).", "r²SCAN+rVV10 single point with band energies, 4 runs (7 atoms, 36 k-points): from 9 s (bands at 11 k-points) to 14 s (bands at 49 k-points) on 4 vCPUs (AMD EPYC), summing to 45 s.", "Together these used 32 vCPU-minutes."]}}